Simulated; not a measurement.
{"formula": "La4PtTeSe2", "space_group": "P2/m", "property": "band gap", "method": {"name": "HSE06, without phonons or spin–orbit coupling", "program": "dft", "known_error": "In our tests HSE06 closed several narrow gaps, of up to 0.3 eV, and an optical one of 0.75 eV. A zero can also be false where the real crystal has a lower symmetry."}, "notes": ["The calculation keeps the crystal's symmetry, so it could miss a gap that needs orbitals or charges to order, or atoms to pair."], "values": {"band_gap_eV": 0.0, "band_gap_with_spin_orbit_eV": null}, "structure": {"cell": {"a": 7.624, "b": 4.281, "c": 7.715, "beta": 109.59}, "sites": [["La", "2m", 0.2651, 0, 0.7613], ["La", "2n", 0.235, 0.5, 0.2251], ["Pt", "1a", 0, 0, 0], ["Te", "1f", 0, 0.5, 0.5], ["Se", "1e", 0.5, 0.5, 0], ["Se", "1g", 0.5, 0, 0.5]], "relaxed_in": "r²SCAN+rVV10", "starting_structure": "a calculated one from the Alexandria database"}, "ground_state": {"method": "r²SCAN+rVV10", "program": "dft", "energy_above_hull_meV_per_atom": 53, "band_gap_eV": 0.0, "band_gap_with_spin_orbit_eV": 0.0, "magnetic_order": "none"}, "notes_on_the_results": {"notes": ["HSE06 with spin–orbit coupling wasn't run, since so plain a metal would have no gap with it either."]}, "run_times": {"this_property": ["HSE06 single point with band energies (8 atoms, 72 k-points, bands at 12 k-points): 42 s on 16 vCPUs (AMD EPYC).", "HSE06 single point (8 atoms, 72 k-points): 27 s on 16 vCPUs (AMD EPYC).", "Together these used 18 vCPU-minutes."]}}